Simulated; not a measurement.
{"subject": "2H-WSe₂ with N on 6.25% of the Se sites (2.0×10²¹ cm⁻³)", "series": ["Dopants on 6.25% of the Se sites of 2H-WSe₂ (2.0×10²¹ cm⁻³)", "N on Se in 2H-WSe₂"], "host": {"name": "2H-WSe₂", "space_group": "P6_3/mmc", "conventional_vectors_ang": {"a": [3.3, 0.0, 0.0], "b": [-1.65, 2.858, 0.0], "c": [0.0, 0.0, 13.151]}, "about": "Its lattice was relaxed beforehand in our DFT code, with r²SCAN+rVV10. It's the bulk layered crystal, and not a monolayer. Where the cell has several layers, only one holds a dopant.", "conduction_edge_at": "0.54 of the way from Γ to K", "valence_edge_at": "Γ"}, "cell": {"about": "One neutral dopant in a periodic cell with the undoped lattice, so the dopants form an ordered array, all of them substitutional, with no pairs, clusters or compensating defects. It doesn't show whether so much can be dissolved, or how much of it would be active in a real sample. In particular, one neutral dopant can't form a negative DX centre by taking another's electron.", "formula": "W8Se15N", "nearest_dopants_apart_ang": 6.6, "vectors_ang": [[6.6, 0.0, 0.0], [3.3, 5.716, 0.0], [0.0, 0.0, 13.151]]}, "structure": {"method": "r²SCAN+rVV10 in VASP 6.6.1 (our patched build), on a k-mesh of 4×4×4, shifted off Γ, with our own optimiser. PBEsol first relaxed 6 starts with no symmetry in a cell of 72 atoms: the dopant on its site, with its neighbours moved out or in, with a bond broken in either of two ways, and shaken. r²SCAN+rVV10 then relaxed the lowest few there, each with the symmetry that it nearly had, and the best once more with no symmetry and a bond stretched. The lowest, and up to three others that might be lower at this concentration, were then relaxed in this cell. A form with less symmetry is taken only if it's lower by about 0.03 eV. In r²SCAN+rVV10, a dopant whose valence differs from the replaced atom's began with a moment, and unless one is given lost it, or was lower without it. A hybrid's own relaxation, which wasn't run, might trap a carrier that this leaves free.", "site": "Se site, beside 3 W", "point_group": "3m", "keeps_the_site's_symmetry": true, "dopant's_move_ang": 0.67, "bonds_ang": ["W 2.001", "W 2.001", "W 2.001"], "the_replaced_atom's_bonds_ang": ["W 2.533", "W 2.533", "W 2.533"], "atoms_near_the_dopant_ang": ["N 0.000 0.000 0.000", "W -1.526 -0.881 0.947", "W 0.000 1.763 0.947", "W 1.526 -0.881 0.947", "Se 0.000 0.000 2.813"]}, "lattice_strain": {"method": "r²SCAN+rVV10 in VASP 6.6.1 (our patched build): the doped cell's stress, less the undoped cell's and corrected for the plane waves' cutoff and the forces left on its atoms, over the host's stiffness. This is the strain that would free the cell, to first order, averaged over the dopant's orientations. It includes the free carriers' own effect. The bands below are at the undoped lattice, and the gap's further change is the undoped host's under this strain, in r²SCAN+rVV10.", "known_error": "Against measured lattices, for 17 dopants in Si, Ge, diamond, GaAs, GaSb and two oxides, the median error in the strain over the dopants' density was 0.25 Å³, or 9%, with every sign right, which passed our check. In those oxides, Nb's in SrTiO₃ was 1% too large, and Sn's in In₂O₃ 37% too small. It has no layered host.", "mean_linear_strain_percent": -0.441, "by_axis_percent": {"across c": -0.648, "along c": -0.027}, "linear_strain_over_the_dopants'_density_ang3": -2.19, "gap's_further_change_eV": 0.005}, "bands": {"method": "Each method is a self-consistent run in VASP 6.6.1 (our patched build) on the structure above, with a Gaussian smearing of 0.08 eV and no spin–orbit coupling. Our own script unfolds its orbitals by projecting them on the host's Bloch states. A doped cell's band edge is where most of the weight of the host's edge state has gone, so the dopant's own states may lie in the gap beyond it. Where the dopant splits degenerate states, an edge or valley is the mean of those that fold onto one k-point of the cell. Changes are from the same cell with no dopant, and an edge's own shift is against the mean potential at the cores of the host's atoms beyond the dopant's neighbours. A share on an atom is that of the weight within all the atoms' spheres. Carriers count as free where over half of their orbital (or 35%, if that gives a whole number of them) lies on the host's few states nearest the edge, or nearly all on its nearest dozen, and the edge itself holds some. Two filled orbitals that share one such state evenly count as one. The plane waves reach 430 eV, with the PAW files N_GW, Se_GW and W_sv. Levels are from the doped cell's valence edge, and their ranges are over the k-points that were run. The dopant's own are the states with over a quarter of their weight on it, within the energies that were looked at. For these levels, an edge that isn't well defined is taken as the undoped cell's, aligned by the potential at the cores, or, in a cell with no free carriers or partly filled band, as its lowest empty level, if that is higher.", "known_error": "Which of a dopant's carriers are bound, and its own levels, weren't checked against measurements, and one dopant in a cell can't be a mixture of charge states. Mo on 6.25% of In₂O₃'s In sites has no free electrons here in HSE06, though measured Mo-doped films have 2 to 5×10²⁰ cm⁻³. In our tests on F in ZnO and Al in Si, a cutoff of 620 eV with finer grids moved the meta-GGAs' change of gap, Fermi level and mass by at most 1%. For Al in 54 atoms of Si, a finer k-mesh moved HSE06's by 3%, 1% and under 1%. The array's shape matters. For 147 dopants in two shapes of cell, scaled to one concentration, r²SCAN's change of gap differed by a median of 0.012 eV (28% of it), and for one in ten by over 0.04 eV, or more than its own size.", "HSE06, a screened hybrid": {"k_mesh": "3×3×3, through Γ", "spin": "It was run without spin.", "outcome": "The dopant mixes so strongly with the host's valence band that its holes are neither clearly free nor clearly bound, so they are given no number, Fermi level or mass.", "undoped_gap_eV": 1.496, "conduction_edge": {"shift_eV": 0.177, "weight_kept_percent": 84, "on_the_dopant_percent": 0.6, "split_between": [{"shift_eV": 0.103, "weight_percent": 43}, {"shift_eV": 0.298, "weight_percent": 20}, {"shift_eV": 0.414, "weight_percent": 15}]}, "valence_edge": {"note": "It isn't well defined, since the dopant spreads its weight over levels that lie well apart.", "split_between": [{"shift_eV": -0.441, "weight_percent": 53}, {"shift_eV": 1.347, "weight_percent": 37}]}, "next_valleys": [{"band": "conduction", "at": "0.25 of the way from K to H", "from_the_edge_when_undoped_eV": 0.26, "change_eV": null}, {"band": "valence", "at": "K", "from_the_edge_when_undoped_eV": 0.192, "change_eV": null}], "impurity_bands_in_the_gap": [{"range_at_its_few_k_points_eV": [-0.22, 1.35], "on_the_dopant_percent": 10, "on_its_neighbours_percent": 56, "can_hold_electrons": 2}], "energies_looked_at_eV": [-1.3, 3.2], "notes": ["Its k-mesh is too coarse to give a wide band's mean level or filling, and may part one such band into several entries."]}, "r²SCAN, a meta-GGA": {"k_mesh": "6×6×6, shifted off Γ", "spin": "It was started with a moment, and lost it.", "outcome": "The dopant mixes so strongly with the host's valence band that its holes are neither clearly free nor clearly bound, so they are given no number, Fermi level or mass.", "undoped_gap_eV": 1.136, "conduction_edge": {"shift_eV": 0.161, "weight_kept_percent": 84, "on_the_dopant_percent": 0.6, "split_between": [{"shift_eV": 0.097, "weight_percent": 43}, {"shift_eV": 0.272, "weight_percent": 19}, {"shift_eV": 0.367, "weight_percent": 14}]}, "valence_edge": {"note": "It isn't well defined, since the dopant spreads its weight over levels that lie well apart.", "split_between": [{"shift_eV": -0.419, "weight_percent": 51}, {"shift_eV": 1.032, "weight_percent": 39}]}, "next_valleys": [{"band": "conduction", "at": "0.25 of the way from K to H", "from_the_edge_when_undoped_eV": 0.255, "change_eV": -0.315}, {"band": "valence", "at": "K", "from_the_edge_when_undoped_eV": 0.224, "change_eV": null}], "impurity_bands_in_the_gap": [{"mean_eV": 0.06, "range_eV": [-0.41, 1.03], "filled_percent": 50, "on_the_dopant_percent": 10, "on_its_neighbours_percent": 60, "can_hold_electrons": 2}], "energies_looked_at_eV": [-1.4, 2.7]}, "TASK, a meta-GGA made for band gaps": {"k_mesh": "6×6×6, shifted off Γ", "spin": "It was started with a moment, and lost it.", "outcome": "The dopant mixes so strongly with the host's valence band that its holes are neither clearly free nor clearly bound, so they are given no number, Fermi level or mass.", "undoped_gap_eV": 1.395, "conduction_edge": {"shift_eV": 0.15, "weight_kept_percent": 82, "on_the_dopant_percent": 0.5, "split_between": [{"shift_eV": 0.087, "weight_percent": 44}, {"shift_eV": 0.24, "weight_percent": 20}, {"shift_eV": 0.351, "weight_percent": 15}]}, "valence_edge": {"note": "It isn't well defined, since the dopant spreads its weight over levels that lie well apart.", "split_between": [{"shift_eV": -0.391, "weight_percent": 52}, {"shift_eV": 1.136, "weight_percent": 36}]}, "next_valleys": [{"band": "conduction", "at": "0.25 of the way from K to H", "from_the_edge_when_undoped_eV": 0.097, "change_eV": -0.301}, {"band": "valence", "at": "K", "from_the_edge_when_undoped_eV": 0.222, "change_eV": null}], "impurity_bands_in_the_gap": [{"mean_eV": 0.11, "range_eV": [-0.38, 1.14], "filled_percent": 50, "on_the_dopant_percent": 10, "on_its_neighbours_percent": 62, "can_hold_electrons": 2}], "energies_looked_at_eV": [-1.4, 2.9]}, "LAK, a meta-GGA made for gaps and bonding": {"k_mesh": "6×6×6, shifted off Γ", "spin": "It was started with a moment, and lost it.", "outcome": "The dopant mixes so strongly with the host's valence band that its holes are neither clearly free nor clearly bound, so they are given no number, Fermi level or mass.", "undoped_gap_eV": 1.201, "conduction_edge": {"shift_eV": 0.157, "weight_kept_percent": 84, "on_the_dopant_percent": 0.6, "split_between": [{"shift_eV": 0.098, "weight_percent": 44}, {"shift_eV": 0.272, "weight_percent": 20}, {"shift_eV": 0.353, "weight_percent": 14}]}, "valence_edge": {"note": "It isn't well defined, since the dopant spreads its weight over levels that lie well apart.", "split_between": [{"shift_eV": -0.438, "weight_percent": 50}, {"shift_eV": 1.052, "weight_percent": 40}]}, "next_valleys": [{"band": "conduction", "at": "0.25 of the way from K to H", "from_the_edge_when_undoped_eV": 0.263, "change_eV": -0.309}, {"band": "valence", "at": "K", "from_the_edge_when_undoped_eV": 0.222, "change_eV": null}], "impurity_bands_in_the_gap": [{"mean_eV": 0.09, "range_eV": [-0.38, 1.05], "filled_percent": 50, "on_the_dopant_percent": 10, "on_its_neighbours_percent": 62, "can_hold_electrons": 2}], "energies_looked_at_eV": [-1.4, 2.8]}}, "run_times": ["PBEsol relaxation of a doped cell in VASP, 6 runs (72 atoms): 367 to 1,323 s each on 16 vCPUs (AMD EPYC).", "r²SCAN+rVV10 relaxation of a doped cell in VASP, 2 runs (72 atoms): 1,702 to 3,886 s each on 32 vCPUs (AMD EPYC, Intel Xeon).", "r²SCAN+rVV10 relaxation of a doped cell in VASP, 2 runs (24 atoms): 348 to 521 s each on 16 vCPUs (AMD EPYC, Intel Xeon).", "r²SCAN bands of the doped cell in VASP (24 atoms): 472 s on 16 vCPUs (AMD EPYC).", "r²SCAN+rVV10 stress of the doped cell in VASP (24 atoms): 888 s on 32 vCPUs (AMD EPYC).", "r²SCAN+rVV10 stress of the undoped cell in VASP (24 atoms): 241 s on 32 vCPUs (AMD EPYC).", "r²SCAN bands of the doped cell in VASP (24 atoms): 738 s on 32 vCPUs (AMD EPYC).", "r²SCAN bands of the undoped cell in VASP (24 atoms): 326 s on 32 vCPUs (AMD EPYC).", "r²SCAN bands of the undoped cell with carriers in a uniform background in VASP (24 atoms): 333 s on 32 vCPUs (AMD EPYC).", "TASK bands of the doped cell in VASP (24 atoms): 687 s on 32 vCPUs (AMD EPYC).", "TASK bands of the undoped cell in VASP (24 atoms): 254 s on 32 vCPUs (AMD EPYC).", "LAK bands of the doped cell in VASP (24 atoms): 483 s on 32 vCPUs (Intel Xeon).", "LAK bands of the undoped cell in VASP (24 atoms): 192 s on 32 vCPUs (AMD EPYC).", "LAK bands of the undoped cell with carriers in a uniform background in VASP (24 atoms): 225 s on 32 vCPUs (AMD EPYC).", "HSE06 bands of the doped cell in VASP (24 atoms): 3,589 s on 32 vCPUs (AMD EPYC).", "HSE06 bands of the undoped cell in VASP (24 atoms): 3,811 s on 32 vCPUs (Intel Xeon).", "HSE06 bands of the undoped cell with carriers in a uniform background in VASP (24 atoms): 2,579 s on 32 vCPUs (AMD EPYC)."]}